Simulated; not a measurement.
{"formula": "Ga2O3", "crystal": "α-Ga2O3", "space_group": "R-3c", "property": "how much a point defect lowers the lattice thermal conductivity", "of": {"defect": "N on O's site", "site": "18e (0.3033, 0, 0.25)", "charge": -1, "unpaired_electrons": 0, "guest's_distance_from_that_site_in_r²SCAN_Å": 0.05, "masses_amu": {"N": 14.0, "O": 16.0}, "1e20_per_cm3_as_percent_of_the_atoms": 0.097}, "series": ["Defects on O's site in α-Ga2O3, at a charge of −1, as scatterers of heat", "N on O's site in α-Ga2O3, at each charge, as a scatterer of heat", "N on O's site in different crystals, at a charge of −1, as a scatterer of heat"], "method": {"programs": "VASP 6.6.1 for the forces, phono3py 4.13 for three-phonon scattering and the Boltzmann equation, FourPhonon 1.3 for four-phonon scattering, and our own scripts for the sum over the three lowest branches, isotope scattering (by Tamura's formula), relaxations, force constants and T-matrix", "steps": ["The defect's spin and starting structure were taken from a separate search of ours in VASP, among several structures. By that search's energies in r²SCAN, set against HSE06's band edges, this is its stable charge for Fermi levels from 2.32 to 4.64 eV above the valence-band top, in a gap of 4.64 eV.", "It was relaxed in r²SCAN in supercells of 80 and 160 sites, and from r²SCAN's structure in HSE06 and in PBEsol in 80, each at that method's own lattice constants, in a uniform background charge. Its distances and stretching constants are given for the large supercell in r²SCAN, and for the small one in the other two.", "In each of those, force constants were calculated for the guest and its first neighbours, and for any far-moved or spin-bearing atoms and their neighbours, by moves of ±0.02 Å, with symmetry used for equivalent atoms. In r²SCAN's small supercell that was done for the nearest 17 atoms, out to about the second neighbours, and every method takes the outer ones' part from there. HSE06 and PBEsol take the change from the small supercell to the large one from r²SCAN. Further out, to about 8 Å, the change in the force constants comes from the defect's strain and the pure crystal's third-order constants.", "Each phonon's rate of scattering is the T-matrix's, which holds to all orders for one defect in an endless crystal (after Mingo and others, 2010). It's averaged over the defect's orientations, multiplied by the concentration, and added to the phonon's other rates. A rate that is given for a frequency is a weighted mean over the phonons within about 12% of it, each scaled to it as the fourth power (or within about 20% and as the square, for the pure crystal's). So near a sharp resonance it can be far from the rate at that very frequency. Mass and bonds interfere, so their separate parts don't add up to the whole. A resonance here is a frequency at which one scattering channel's phase shift rises through an odd multiple of π/2, where that channel scatters as strongly as it can. It may be sharp or very broad, and is counted only if the shift goes on by at least 0.1π before it falls back. The shifts are found with the crystal's spectrum smoothed over about 0.2% of its highest frequency, so a resonance that needs a sharper feature of that spectrum, such as a flat band's edge, isn't counted. In 200 tests on coarser grids of frequencies and wavevectors, 96% gave the same result within 3%. In the others the lowest resonance moved by up to 60%, or was found on only one grid.", "The pure crystal was relaxed in each method, at 0 K and with no thermal expansion. HSE06's was relaxed in r²SCAN with the hybrid's change in the forces and stress added, as found in a supercell of 80 atoms.", "Its harmonic force constants come from moving each atom by ±0.02 Å, in r²SCAN in a supercell of 160 atoms. HSE06's and PBEsol's are those, plus the method's own difference from r²SCAN in 80 atoms. Each supercell has one k-point, away from Γ, and a cutoff of 420 eV. The dipoles' long-range part has VASP's Born charges in PBEsol, and the electronic permittivity in r²SCAN from our DFT code. It's multiplied by 1.05 in HSE06 and 0.90 in PBEsol, as fitted to their distant force constants.", "Its third- and fourth-order constants were fitted to the forces in small, randomly shaken supercells, in r²SCAN and in PBEsol. HSE06 has no fit of its own. It takes r²SCAN's, with the third order multiplied by 0.96, the ratio of the two methods' cubic forces in one shaken supercell.", "The conductivity is the lattice's alone, with three-phonon, four-phonon and natural isotope scattering, and is a mean over directions unless one is named. Relaxation times were summed over a mesh of 2,535 wavevectors, except in the three lowest branches, which our own script summed over 6,000 distinct ones that crowd towards Γ. There the three- and four-phonon rates are interpolated, with the three-phonon ones near Γ calculated on meshes two and four times as fine. For longer waves than were calculated, both are taken to fall as the square of the frequency. What the full solution of the Boltzmann equation adds to the relaxation times' result was taken from a mesh of 441 wavevectors, and the tunnelling between branches was added."], "known_error": "This method missed our pass mark against measurements at 300 K. For 11 impurities that give few free carriers, r²SCAN's added thermal resistivity is typically off by a factor of 1.6, either way, where the mark was 1.5. The worst three are off by 2.5 to 3, and the conductivity itself typically by 22%. Of 21 pairs of their samples that differ clearly, 15 are in the right order. A twelfth impurity gave no result. No oxide is in that check. It's much worse for dopants that give free carriers. For five in Si, 3C-SiC and GaN, the measured added resistivity is typically four times r²SCAN's, and can be far more, probably because the carriers' own scattering is left out. So these values aren't those of a crystal with that many free carriers. The change in the force constants is cut off beyond the nearest atoms, in every method alike. Against r²SCAN's own forces for a frozen sound wave, on ten dopants, that put the bonds' part of the scattering off by about 10% in the middle of the acoustic band, and by a typical factor of 1.5 (2.7 at worst) at the lowest frequencies tested, either way. Against published calculations of 12 defects, r²SCAN's added resistivity is within 40% for nine. For three shallow dopants it's about two to four times smaller than theirs, which we haven't explained."}, "results": {"r²SCAN": {"mean_conductivity_at_300_K_without_free_carriers_W_per_m_K": {"pure": 16.2, "1e17 per cm³": 16.2, "1e18 per cm³": 16.2, "1e19 per cm³": 16.1, "1e20 per cm³": 15.8, "1e21 per cm³": 13.6}, "defects_per_cm3_that_lower_it_by": {"a tenth": 5.3e+20, "half": "over 1e21"}, "with_1e20_defects_per_cm3": {"fall_at_300_K_percent": 2.3, "added_thermal_resistivity_at_300_K_m_K_per_kW": 1.4, "conductivity_at_300_K_with_part_of_the_scattering_W_per_m_K": {"the change of mass alone": 16.2, "the change of the bonds alone": 15.8}, "other_conductivities_W_per_m_K": {"across c, at 300 K": {"pure": 16.4, "with_defects": 16.1}, "along c, at 300 K": {"pure": 15.7, "with_defects": 15.3}, "at 200 K": {"pure": 28.0, "with_defects": 26.9}, "at 400 K": {"pure": 11.6, "with_defects": 11.4}, "at 600 K": {"pure": 7.45, "with_defects": 7.39}, "with boundaries that limit free paths to 20 nm, at 300 K": {"pure": 5.98, "with_defects": 5.83}, "with boundaries that limit free paths to 100 nm, at 300 K": {"pure": 9.24, "with_defects": 8.97}, "with boundaries that limit free paths to 1000 nm, at 300 K": {"pure": 13.1, "with_defects": 12.8}}, "below_which_half_of_the_heat_is_carried_by_relaxation_times_at_300_K": {"frequency_THz": {"pure": 2.6}, "free_path_nm": {"pure": 65}}, "mean_scattering_rates_of_phonons_at_300_K_per_ns": {"1.5 THz": {"by_the_defects": 0.11, "by_their_mass_alone": 0.00017, "by_their_bonds_alone": 0.11, "in_the_pure_crystal": 40}, "2 THz": {"by_the_defects": 0.44, "by_their_mass_alone": 0.00052, "by_their_bonds_alone": 0.45, "in_the_pure_crystal": 70}, "3 THz": {"by_the_defects": 5.4, "by_their_mass_alone": 0.0023, "by_their_bonds_alone": 5.5, "in_the_pure_crystal": 180}, "4 THz": {"by_the_defects": 28, "by_their_mass_alone": 0.006, "by_their_bonds_alone": 29, "in_the_pure_crystal": 370}, "6 THz": {"by_the_defects": 21, "by_their_mass_alone": 0.0051, "by_their_bonds_alone": 21, "in_the_pure_crystal": 420}, "8 THz": {"by_the_defects": 42, "by_their_mass_alone": 0.092, "by_their_bonds_alone": 42, "in_the_pure_crystal": 850}}}, "lowest_resonance": {"frequency_THz": 4.2}, "the_guest's_neighbours": [{"to": "2 Ga", "distance_Å": 1.89, "stretching_constant_eV_per_Å2": 12.1}, {"to": "2 Ga", "distance_Å": 1.97, "stretching_constant_eV_per_Å2": 7.3}], "O's_neighbours_in_the_pure_crystal": [{"to": "2 Ga", "distance_Å": 1.93, "stretching_constant_eV_per_Å2": 6.8}, {"to": "2 Ga", "distance_Å": 2.07, "stretching_constant_eV_per_Å2": 1.5}], "principal_stiffnesses_against_moving_that_atom_alone_eV_per_Å2": {"N": [13.8, 24.8, 31.0], "O in the pure crystal": [9.3, 15.6, 21.4]}}, "HSE06": {"mean_conductivity_at_300_K_without_free_carriers_W_per_m_K": {"pure": 14.6, "1e17 per cm³": 14.6, "1e18 per cm³": 14.6, "1e19 per cm³": 14.5, "1e20 per cm³": 14.2, "1e21 per cm³": 12.2}, "defects_per_cm3_that_lower_it_by": {"a tenth": 5.4e+20, "half": "over 1e21"}, "with_1e20_defects_per_cm3": {"fall_at_300_K_percent": 2.3, "added_thermal_resistivity_at_300_K_m_K_per_kW": 1.6, "conductivity_at_300_K_with_part_of_the_scattering_W_per_m_K": {"the change of mass alone": 14.6, "the change of the bonds alone": 14.2}, "other_conductivities_W_per_m_K": {"across c, at 300 K": {"pure": 14.7, "with_defects": 14.3}, "along c, at 300 K": {"pure": 14.4, "with_defects": 14.0}, "at 200 K": {"pure": 24.8, "with_defects": 23.8}, "at 400 K": {"pure": 10.4, "with_defects": 10.3}, "at 600 K": {"pure": 6.83, "with_defects": 6.77}, "with boundaries that limit free paths to 20 nm, at 300 K": {"pure": 5.68, "with_defects": 5.54}, "with boundaries that limit free paths to 100 nm, at 300 K": {"pure": 8.57, "with_defects": 8.33}, "with boundaries that limit free paths to 1000 nm, at 300 K": {"pure": 11.9, "with_defects": 11.6}}, "below_which_half_of_the_heat_is_carried_by_relaxation_times_at_300_K": {"frequency_THz": {"pure": 2.6}, "free_path_nm": {"pure": 58}}, "mean_scattering_rates_of_phonons_at_300_K_per_ns": {"1.5 THz": {"by_the_defects": 0.13, "by_their_mass_alone": 0.00018, "by_their_bonds_alone": 0.13, "in_the_pure_crystal": 47}, "2 THz": {"by_the_defects": 0.54, "by_their_mass_alone": 0.00053, "by_their_bonds_alone": 0.56, "in_the_pure_crystal": 82}, "3 THz": {"by_the_defects": 7.0, "by_their_mass_alone": 0.0023, "by_their_bonds_alone": 7.2, "in_the_pure_crystal": 220}, "4 THz": {"by_the_defects": 31, "by_their_mass_alone": 0.005, "by_their_bonds_alone": 31, "in_the_pure_crystal": 420}, "6 THz": {"by_the_defects": 23, "by_their_mass_alone": 0.0042, "by_their_bonds_alone": 22, "in_the_pure_crystal": 470}, "8 THz": {"by_the_defects": 47, "by_their_mass_alone": 0.13, "by_their_bonds_alone": 47, "in_the_pure_crystal": 980}}}, "lowest_resonance": {"frequency_THz": 4.1}, "the_guest's_neighbours": [{"to": "2 Ga", "distance_Å": 1.88, "stretching_constant_eV_per_Å2": 12.1}, {"to": "2 Ga", "distance_Å": 1.97, "stretching_constant_eV_per_Å2": 7.2}], "O's_neighbours_in_the_pure_crystal": [{"to": "2 Ga", "distance_Å": 1.92, "stretching_constant_eV_per_Å2": 6.3}, {"to": "2 Ga", "distance_Å": 2.08, "stretching_constant_eV_per_Å2": 1.1}], "principal_stiffnesses_against_moving_that_atom_alone_eV_per_Å2": {"N": [14.2, 25.1, 31.3], "O in the pure crystal": [9.4, 15.5, 21.3]}}, "PBEsol": {"mean_conductivity_at_300_K_without_free_carriers_W_per_m_K": {"pure": 15.1, "1e17 per cm³": 15.1, "1e18 per cm³": 15.1, "1e19 per cm³": 15.1, "1e20 per cm³": 14.8, "1e21 per cm³": 12.8}, "defects_per_cm3_that_lower_it_by": {"a tenth": 5.8e+20, "half": "over 1e21"}, "with_1e20_defects_per_cm3": {"fall_at_300_K_percent": 2.1, "added_thermal_resistivity_at_300_K_m_K_per_kW": 1.4, "conductivity_at_300_K_with_part_of_the_scattering_W_per_m_K": {"the change of mass alone": 15.1, "the change of the bonds alone": 14.8}, "other_conductivities_W_per_m_K": {"across c, at 300 K": {"pure": 15.4, "with_defects": 15.1}, "along c, at 300 K": {"pure": 14.4, "with_defects": 14.1}, "at 200 K": {"pure": 26.0, "with_defects": 25.1}, "at 400 K": {"pure": 10.8, "with_defects": 10.6}, "at 600 K": {"pure": 6.99, "with_defects": 6.93}, "with boundaries that limit free paths to 20 nm, at 300 K": {"pure": 5.72, "with_defects": 5.58}, "with boundaries that limit free paths to 100 nm, at 300 K": {"pure": 8.75, "with_defects": 8.51}, "with boundaries that limit free paths to 1000 nm, at 300 K": {"pure": 12.3, "with_defects": 12.0}}, "below_which_half_of_the_heat_is_carried_by_relaxation_times_at_300_K": {"frequency_THz": {"pure": 2.5}, "free_path_nm": {"pure": 62}}, "mean_scattering_rates_of_phonons_at_300_K_per_ns": {"1.5 THz": {"by_the_defects": 0.11, "by_their_mass_alone": 0.0002, "by_their_bonds_alone": 0.11, "in_the_pure_crystal": 43}, "2 THz": {"by_the_defects": 0.47, "by_their_mass_alone": 0.00059, "by_their_bonds_alone": 0.48, "in_the_pure_crystal": 75}, "3 THz": {"by_the_defects": 6.3, "by_their_mass_alone": 0.0026, "by_their_bonds_alone": 6.5, "in_the_pure_crystal": 200}, "4 THz": {"by_the_defects": 29, "by_their_mass_alone": 0.0051, "by_their_bonds_alone": 29, "in_the_pure_crystal": 380}, "6 THz": {"by_the_defects": 18, "by_their_mass_alone": 0.0042, "by_their_bonds_alone": 18, "in_the_pure_crystal": 420}, "8 THz": {"by_the_defects": 56, "by_their_mass_alone": 0.27, "by_their_bonds_alone": 56, "in_the_pure_crystal": 940}}}, "lowest_resonance": {"frequency_THz": 7.9}, "the_guest's_neighbours": [{"to": "2 Ga", "distance_Å": 1.89, "stretching_constant_eV_per_Å2": 11.5}, {"to": "2 Ga", "distance_Å": 1.97, "stretching_constant_eV_per_Å2": 6.8}], "O's_neighbours_in_the_pure_crystal": [{"to": "2 Ga", "distance_Å": 1.93, "stretching_constant_eV_per_Å2": 6.1}, {"to": "2 Ga", "distance_Å": 2.08, "stretching_constant_eV_per_Å2": 1.3}], "principal_stiffnesses_against_moving_that_atom_alone_eV_per_Å2": {"N": [12.8, 23.1, 28.8], "O in the pure crystal": [8.5, 14.4, 19.7]}}}, "agreement": "At 300 K, 1e20 of these defects per cm³ lower the mean conductivity by 2.3% in r²SCAN, 2.3% in HSE06 and 2.1% in PBEsol. So the methods agree closely on the added resistivity, whose largest value is 1.11 times the smallest. Beside that of the O that it replaces, the guest's mean stiffness is 50% higher in r²SCAN, 53% higher in HSE06 and 52% higher in PBEsol. In every method the change of the bonds alone scatters more than that of mass. The lowest resonance is at 4.2 THz in r²SCAN, 4.1 THz in HSE06 and 7.9 THz in PBEsol.", "structure": {"host": {"cell_in_Å": {"r²SCAN": {"a": 4.996, "c": 13.465}, "HSE06": {"a": 4.986, "c": 13.454}, "PBEsol": {"a": 5.004, "c": 13.452}}, "sites_in_r²SCAN": [["Ga", "12c", 0.0, 0.0, 0.1448], ["O", "18e", 0.3033, 0.0, 0.25]], "starting_structure": "a measured one from the Crystallography Open Database"}, "the_guest's_place_in_r²SCAN_as_fractions_of_the_cell": [0.293, 0.0, 0.25], "nearby_atoms_in_r²SCAN_in_Å_from_the_guest_with_x_along_a_and_y_in_the_plane_of_a_and_b": [["N", 0.0, 0.0, 0.0], ["Ga", 1.0, 1.41, -0.75], ["Ga", 1.0, -1.41, 0.75], ["Ga", -1.4, 0.0, -1.38], ["Ga", -1.41, 0.0, 1.38], ["O", -2.27, 1.36, 0.01], ["O", -2.27, -1.36, -0.01], ["O", -0.49, 1.47, -2.29], ["O", -0.49, -1.47, 2.29], ["O", -0.72, -1.61, -2.28], ["O", -0.72, 1.61, 2.28], ["O", 1.81, 0.12, -2.27], ["O", 1.8, -0.12, 2.27], ["O", 0.27, 3.05, 0.01], ["O", 0.27, -3.05, -0.01], ["O", 2.8, -1.32, 0.0], ["O", 2.8, 1.32, 0.0]]}, "notes": {"on all the methods": ["These values are for this defect alone, spread at random, with no clusters or precipitates. The higher concentrations may be far more than the crystal can dissolve.", "A charged defect comes with free carriers or with other defects that balance its charge, and their own scattering is left out, as is any heat that carriers conduct. For a shallow dopant, the free carriers can scatter more than the dopant does.", "The charge's pull on the ions is included only within the supercell. In 16 tests in r²SCAN, carrying it on to 11 Å by Coulomb's law typically raised the added resistivity by about 10% (from −4 to +21%), so it's probably a little low here, unless other charges screen that pull. The rates at the lowest frequencies typically rose by half, and at most nearly threefold, while some others fell. In 56 more tests it moved the lowest resonance by over 10% in about a tenth, and at most by a factor of two.", "Spin–orbit coupling is left out.", "In r²SCAN, the added resistivity at 1e20 per cm³ changes by 1.1% without the finest mesh of wavevectors, by relaxation times, and by 0.59% if the second neighbours' own force constants come from the strain alone.", "One of the pure crystal's shear moduli can be found from its long waves in two ways, which elasticity requires to agree. As speeds of sound, they differ by 13% in r²SCAN, probably from errors in the supercell's most distant force constants. ", "The pure crystal's own force constants and scattering rates were calculated once beforehand, in 842 core-hours, which the runs below leave out.", "VASP prints its BRMIX warning once in a charged cell's first, rough run, since that starts from neutral atoms' density. That one is harmless."]}, "run_times": ["r²SCAN relaxation in VASP (80 atoms): 717 s on 16 vCPUs (AMD EPYC).", "r²SCAN force constants in VASP, 3 runs (80 atoms): 705 to 3,233 s each on 16 vCPUs (AMD EPYC).", "the change in the force constants, and the supercell's stability, 4 runs: 2 to 3 s each on 4 vCPUs (AMD EPYC, Intel Xeon).", "r²SCAN relaxation in VASP (160 atoms): 1,369 s on 32 vCPUs (AMD EPYC).", "r²SCAN force constants in VASP, 3 runs (160 atoms): 1,827 to 2,571 s each on 32 vCPUs (AMD EPYC).", "the T-matrix, and the Boltzmann equation in phono3py, 3 runs: 169 to 194 s each on 16 vCPUs (Intel Xeon).", "the scattering's phase shifts, for any resonances, 3 runs: 85 to 101 s each on 16 vCPUs (AMD EPYC, Intel Xeon).", "HSE06 relaxation in VASP (80 atoms): 760 s on 32 vCPUs (AMD EPYC).", "HSE06 force constants in VASP, 3 runs (80 atoms): 1,969 to 3,060 s each on 32 vCPUs (AMD EPYC).", "PBEsol relaxation in VASP (80 atoms): 230 s on 16 vCPUs (AMD EPYC).", "PBEsol force constants in VASP (80 atoms): 1,217 s on 16 vCPUs (AMD EPYC)."]}